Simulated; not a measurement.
{"formula": "ZrTiN2", "space_group": "P4/mmm", "property": "dilute substitutional solute", "of": {"solute": "Cu"}, "method": {"name": "r²SCAN supercell, relaxed in a fixed cell and corrected for its strain", "program": "dft", "known_error": "In pure non-magnetic metals, plain r²SCAN missed 22 measured heats of solution by 0.13 eV on average and up to 0.5, 32 changes of volume by 0.6 Å³ and up to 3.8, with transition metals' the worst, and 18 bindings with a vacancy by 0.07 eV and up to 0.2, and all three heats at saturation were 0.3 to 0.7 eV too high; no compound was checked."}, "notes": ["One atom of Cu took the place of one of Ti or Zr or N in a supercell of 68 atoms that repeats every 9.4 Å, and the atoms were relaxed in the fixed cell. Each of four unlike sites was calculated.", "No site between the atoms was calculated. Each relaxation kept its starting symmetry, so a lower form with less would have been missed. Zero-point motion and the entropy of vibrations are left out.", "An element's sites are numbered in the order in which the structure lists them."], "caution": "The crystal's structure or ground state is in some doubt; see the notes after the results.", "structure": {"cell": {"a": 3.141, "c": 4.427}, "sites": [["Zr", "1a", 0, 0, 0], ["Ti", "1d", 0.5, 0.5, 0.5], ["N", "1b", 0, 0, 0.5], ["N", "1c", 0.5, 0.5, 0]], "relaxed_in": "r²SCAN", "starting_structure": "an ordered model of a disordered alloy, made by putting other elements into a structure from the Materials Project or the Crystallography Open Database and relaxing it with the learned potential PET-OMat"}, "values": {"replaces": "Ti", "heat_of_solution_from_its_element_eV": 0.72, "chemical_potential_of_the_replaced_atom_for_that_heat_from_its_element_eV": -2.86, "heat_of_solution_at_saturation_eV": 0.72, "change_of_volume_Å3_per_solute_atom": 1.0}, "ground_state": {"method": "r²SCAN", "program": "dft", "energy_above_hull_meV_per_atom": 87, "magnetic_order": "none"}, "notes_on_the_results": {"notes": ["Its heat of solution on Ti is 0.72 eV, counted from fcc Cu (space group Fm-3m). That is for the growth of the host that favours the solute most, with a chemical potential, counted from the element at 0 K, of −2.86 eV for Ti, in equilibrium with N₂ gas at 1000 K and 1 bar and solid ZrN from our own calculations. It would be 1.59 eV on Zr, 2.29 eV on N1 and 3.82 eV on N2, in the growth that favours each. So those differences aren't site preferences. In a growth in which the host is poorest in Ti, the Cu prefers the site of Ti to that of Zr by 0.87 eV. In a growth in which the host is poorest in Zr, the Cu prefers the site of Ti to that of Zr by 0.87 eV. In a growth in which the host is poorest in N, the Cu prefers the site of N1 to that of Ti by 0.32 eV. None of the compounds of Cu that were calculated would form first in that growth, so the heat at saturation is the same. The higher that is, the less dissolves. The host lies 87 meV per atom above its competing phases, which set the chemical potentials. Its own atoms' are on average that much higher, and one element's may be several times that, which would shift the heats.", "Relaxing moves the nearest atoms: 6 N by 0.11 Å outwards on average. By the cell's stress and the host's bulk modulus, each atom of Cu would swell the crystal by 1.0 Å³, or 10% of a mean atom's volume. The Cu has next to no moment.", "The remaining notes are on the crystal's structure and ground state.", "Another structure of this formula, one from the Materials Project in space group R-3m, lies 27 meV per atom below the crystal."]}, "run_times": {"this_property": ["Choice of a supercell: 3 s on 16 vCPUs (AMD EPYC).", "r²SCAN single point, 11 runs: from 17 s (4 atoms, 3,570 k-points) to 3.3 min (68 atoms, 210 k-points) on 16 vCPUs (AMD EPYC), summing to 16 min.", "r²SCAN relaxation in a fixed cell, 8 runs (68 atoms, 3×3×3 k-mesh): from 40 s to 58 s (both of those: 5 steps) on 16 vCPUs (AMD EPYC), summing to 6.7 min.", "Together these used 6.0 vCPU-hours.", "Its runs, timed or not, include those on the perfect crystal, but not any shared ones behind its elements' energies and its competing phases."]}}